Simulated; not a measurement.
{"series": "Core levels of the products of the adsorption of trimethylsilyl compounds, Me3SiX, on Mo(110), with half a layer of O in threefold hollows (2×1)", "what_changes": "the group X", "about": "These values are gathered from the members' own records, and the series may have further members that aren't given here. A pair of members is compared in the methods that have both. The methods disagree on it if two put it in opposite orders, each by more than any stated margin, and it's otherwise too close to tell if one is within that margin. Signs are counted likewise. A percentage is null where the mean size is within the margin. Agreement between methods doesn't show that they're right.", "quantities": [{"quantity": "Si 2p3/2 binding energy from the Fermi level, in eV", "methods_and_checks": ["Plane-wave PAW DFT in VASP 6.6.1, as the difference of total energies with and without a core hole, corrected on a surface for the hole's periodic images. Each functional takes the same structure, which r²SCAN+rVV10 in our DFT code relaxed, mostly from a learned potential's proposal. Each element's binding energies are tied to one measured line, so the functionals' agreement on their size shows little, and it's their changes between members that test them. The runs have a frozen core, and on our test molecules r²SCAN's 2p shifts of Al, Si, P and S were on average 6 to 7% larger than all-electron PySCF's, by up to 0.6 eV, and some metals' were off by as large a share or more. A small shift whose initial- and final-state parts nearly cancel can be off by a larger one. A member with unlike atoms of an element gives the sort that its note names. Unless the quantity names an element, that atom can be of another element from one member to the next, as the one that binds comes first. Outside metals each face has its own zero, its vacuum level, so a change of binding energy between faces includes that of their potentials, and spectra wouldn't show it as it stands. Members can differ in their site and coverage, and their own records have the known errors."], "members": [{"member": "SiHMe3", "note": "2p3/2 of Si in C3H9Si, bonded to 3 C, and to O of the surface; its sort is unchecked against measurements", "r²SCAN": 100.92, "RPBE": 100.94, "PBEsol": 100.86}, {"member": "SiMe3Cl", "note": "2p3/2 of Si in C3H9Si, bonded to 3 C, and to O of the surface; its sort is unchecked against measurements", "r²SCAN": 100.83, "RPBE": 100.87, "PBEsol": 100.8}, {"member": "SiMe3(OMe)", "note": "2p3/2 of Si in C3H9Si, bonded to 3 C, and to O of the surface; its sort is unchecked against measurements", "r²SCAN": 101.1, "RPBE": 101.11, "PBEsol": 101.04}, {"member": "SiMe3(OEt)", "note": "2p3/2 of Si in C3H9Si, bonded to 3 C, and to O of the surface; its sort is unchecked against measurements", "r²SCAN": 101.11, "RPBE": 101.12, "PBEsol": 101.05}], "agreement": {"margin": 0.1, "all methods": {"on_each_member's_sign": {"agree": 4, "disagree": 0}, "on_each_pair's_order": {"agree": 4, "disagree": 0, "too_close_to_tell": 2}}, "RPBE against r²SCAN": {"on_each_member's_sign": {"agree": 4, "disagree": 0}, "on_each_pair's_order": {"agree": 4, "disagree": 0, "too_close_to_tell": 2}, "mean_difference": 0.02, "mean_absolute_difference_as_percent_of_the_mean_size": 0.0, "mean_absolute_difference_in_changes_between_members_as_percent_of_their_mean_size": 9.8}, "PBEsol against r²SCAN": {"on_each_member's_sign": {"agree": 4, "disagree": 0}, "on_each_pair's_order": {"agree": 4, "disagree": 0, "too_close_to_tell": 2}, "mean_difference": -0.0525, "mean_absolute_difference_as_percent_of_the_mean_size": 0.1, "mean_absolute_difference_in_changes_between_members_as_percent_of_their_mean_size": 8.8}}}, {"quantity": "shift of the named atom's line from the free molecule's, in eV", "methods_and_checks": ["Plane-wave PAW DFT in VASP 6.6.1, as the difference of total energies with and without a core hole, corrected on a surface for the hole's periodic images. Each functional takes the same structure, which r²SCAN+rVV10 in our DFT code relaxed, mostly from a learned potential's proposal. Each element's binding energies are tied to one measured line, so the functionals' agreement on their size shows little, and it's their changes between members that test them. The runs have a frozen core, and on our test molecules r²SCAN's 2p shifts of Al, Si, P and S were on average 6 to 7% larger than all-electron PySCF's, by up to 0.6 eV, and some metals' were off by as large a share or more. A small shift whose initial- and final-state parts nearly cancel can be off by a larger one. A member with unlike atoms of an element gives the sort that its note names. Unless the quantity names an element, that atom can be of another element from one member to the next, as the one that binds comes first. Outside metals each face has its own zero, its vacuum level, so a change of binding energy between faces includes that of their potentials, and spectra wouldn't show it as it stands. Members can differ in their site and coverage, and their own records have the known errors."], "members": [{"member": "SiHMe3", "note": "2p3/2 of Si in C3H9Si, bonded to 3 C, and to O of the surface; counted from free SiHMe3's Si bonded to H and 3 C; its sort is unchecked against measurements", "r²SCAN": 0.05, "RPBE": -0.07, "PBEsol": 0.03}, {"member": "SiMe3Cl", "note": "2p3/2 of Si in C3H9Si, bonded to 3 C, and to O of the surface; counted from free SiMe3Cl's Si bonded to 3 C and Cl; its sort is unchecked against measurements", "r²SCAN": -0.99, "RPBE": -1.04, "PBEsol": -0.94}, {"member": "SiMe3(OMe)", "note": "2p3/2 of Si in C3H9Si, bonded to 3 C, and to O of the surface; counted from free SiMe3(OMe)'s Si bonded to O and 3 C; its sort is unchecked against measurements", "r²SCAN": -0.13, "RPBE": -0.22, "PBEsol": -0.11}, {"member": "SiMe3(OEt)", "note": "2p3/2 of Si in C3H9Si, bonded to 3 C, and to O of the surface; counted from free SiMe3(OEt)'s Si bonded to O and 3 C; its sort is unchecked against measurements", "r²SCAN": -0.04, "RPBE": -0.13, "PBEsol": -0.02}], "agreement": {"margin": 0.1, "all methods": {"on_each_member's_sign": {"agree": 2, "disagree": 0, "too_close_to_tell": 2}, "on_each_pair's_order": {"agree": 4, "disagree": 0, "too_close_to_tell": 2}}, "RPBE against r²SCAN": {"on_each_member's_sign": {"agree": 2, "disagree": 0, "too_close_to_tell": 2}, "on_each_pair's_order": {"agree": 4, "disagree": 0, "too_close_to_tell": 2}, "mean_difference": -0.0875, "mean_absolute_difference_as_percent_of_the_mean_size": 28.9, "mean_absolute_difference_in_changes_between_members_as_percent_of_their_mean_size": 6.5}, "PBEsol against r²SCAN": {"on_each_member's_sign": {"agree": 2, "disagree": 0, "too_close_to_tell": 2}, "on_each_pair's_order": {"agree": 4, "disagree": 0, "too_close_to_tell": 2}, "mean_difference": 0.0175, "mean_absolute_difference_as_percent_of_the_mean_size": 9.1, "mean_absolute_difference_in_changes_between_members_as_percent_of_their_mean_size": 6.5}}}, {"quantity": "C 1s binding energy from the Fermi level, in eV", "methods_and_checks": ["Plane-wave PAW DFT in VASP 6.6.1, as the difference of total energies with and without a core hole, corrected on a surface for the hole's periodic images. Each functional takes the same structure, which r²SCAN+rVV10 in our DFT code relaxed, mostly from a learned potential's proposal. Each element's binding energies are tied to one measured line, so the functionals' agreement on their size shows little, and it's their changes between members that test them. The runs have a frozen core, and on our test molecules r²SCAN's 2p shifts of Al, Si, P and S were on average 6 to 7% larger than all-electron PySCF's, by up to 0.6 eV, and some metals' were off by as large a share or more. A small shift whose initial- and final-state parts nearly cancel can be off by a larger one. A member with unlike atoms of an element gives the sort that its note names. Unless the quantity names an element, that atom can be of another element from one member to the next, as the one that binds comes first. Outside metals each face has its own zero, its vacuum level, so a change of binding energy between faces includes that of their potentials, and spectra wouldn't show it as it stands. Members can differ in their site and coverage, and their own records have the known errors."], "members": [{"member": "SiHMe3", "note": "1s of C in C3H9Si, bonded to 3 H and Si; its sort is unchecked against measurements", "r²SCAN": 284.1, "RPBE": 284.21, "PBEsol": 284.11}, {"member": "SiMe3Cl", "note": "1s of C in C3H9Si, bonded to 3 H and Si; its sort is unchecked against measurements", "r²SCAN": 284.02, "RPBE": 284.12, "PBEsol": 284.03}, {"member": "SiMe3(OMe)", "note": "1s of C in CH3O, bonded to 3 H and O; its sort is unchecked against measurements", "r²SCAN": 286.18, "RPBE": 286.14, "PBEsol": 286.1}, {"member": "SiMe3(OEt)", "note": "1s of C in C2H5O, bonded to 2 H, O and C; its sort is unchecked against measurements", "r²SCAN": 286.22, "RPBE": 286.18, "PBEsol": 286.17}], "agreement": {"margin": 0.1, "all methods": {"on_each_member's_sign": {"agree": 4, "disagree": 0}, "on_each_pair's_order": {"agree": 4, "disagree": 0, "too_close_to_tell": 2}}, "RPBE against r²SCAN": {"on_each_member's_sign": {"agree": 4, "disagree": 0}, "on_each_pair's_order": {"agree": 4, "disagree": 0, "too_close_to_tell": 2}, "mean_difference": 0.0325, "mean_absolute_difference_as_percent_of_the_mean_size": 0.0, "mean_absolute_difference_in_changes_between_members_as_percent_of_their_mean_size": 6.8}, "PBEsol against r²SCAN": {"on_each_member's_sign": {"agree": 4, "disagree": 0}, "on_each_pair's_order": {"agree": 4, "disagree": 0, "too_close_to_tell": 2}, "mean_difference": -0.0275, "mean_absolute_difference_as_percent_of_the_mean_size": 0.0, "mean_absolute_difference_in_changes_between_members_as_percent_of_their_mean_size": 3.8}}}, {"quantity": "shift from the substrate's own line, of a surface atom that the species has changed, in eV", "methods_and_checks": ["Plane-wave PAW DFT in VASP 6.6.1, as the difference of total energies with and without a core hole, corrected on a surface for the hole's periodic images. Each functional takes the same structure, which r²SCAN+rVV10 in our DFT code relaxed, mostly from a learned potential's proposal. Each element's binding energies are tied to one measured line, so the functionals' agreement on their size shows little, and it's their changes between members that test them. The runs have a frozen core, and on our test molecules r²SCAN's 2p shifts of Al, Si, P and S were on average 6 to 7% larger than all-electron PySCF's, by up to 0.6 eV, and some metals' were off by as large a share or more. A small shift whose initial- and final-state parts nearly cancel can be off by a larger one. A member with unlike atoms of an element gives the sort that its note names. Unless the quantity names an element, that atom can be of another element from one member to the next, as the one that binds comes first. Outside metals each face has its own zero, its vacuum level, so a change of binding energy between faces includes that of their potentials, and spectra wouldn't show it as it stands. Members can differ in their site and coverage, and their own records have the known errors."], "members": [{"member": "SiHMe3", "note": "3d5/2 of surface Mo bonded to H, O and 10 Mo; its sort is unchecked against measurements", "r²SCAN": -0.05, "RPBE": -0.08, "PBEsol": -0.08}, {"member": "SiMe3Cl", "note": "3d5/2 of surface Mo bonded to O and 10 Mo, and to Cl of the species; its sort is unchecked against measurements", "r²SCAN": 0.14, "RPBE": 0.1, "PBEsol": 0.11}, {"member": "SiMe3(OMe)", "note": "3d5/2 of surface Mo bonded to O and 10 Mo, and to O of the species; its sort is unchecked against measurements", "r²SCAN": 0.26, "RPBE": 0.21, "PBEsol": 0.21}, {"member": "SiMe3(OEt)", "note": "3d5/2 of surface Mo bonded to O and 10 Mo, and to O of the species; its sort is unchecked against measurements", "r²SCAN": 0.26, "RPBE": 0.21, "PBEsol": 0.21}], "agreement": {"margin": 0.1, "all methods": {"on_each_member's_sign": {"agree": 2, "disagree": 0, "too_close_to_tell": 2}, "on_each_pair's_order": {"agree": 3, "disagree": 0, "too_close_to_tell": 3}}, "RPBE against r²SCAN": {"on_each_member's_sign": {"agree": 2, "disagree": 0, "too_close_to_tell": 2}, "on_each_pair's_order": {"agree": 5, "disagree": 0, "too_close_to_tell": 1}, "mean_difference": -0.0425, "mean_absolute_difference_as_percent_of_the_mean_size": 23.9, "mean_absolute_difference_in_changes_between_members_as_percent_of_their_mean_size": 6.7}, "PBEsol against r²SCAN": {"on_each_member's_sign": {"agree": 3, "disagree": 0, "too_close_to_tell": 1}, "on_each_pair's_order": {"agree": 3, "disagree": 0, "too_close_to_tell": 3}, "mean_difference": -0.04, "mean_absolute_difference_as_percent_of_the_mean_size": 22.5, "mean_absolute_difference_in_changes_between_members_as_percent_of_their_mean_size": 7.6}}}, {"quantity": "O 1s binding energy from the Fermi level, in eV", "methods_and_checks": ["Plane-wave PAW DFT in VASP 6.6.1, as the difference of total energies with and without a core hole, corrected on a surface for the hole's periodic images. Each functional takes the same structure, which r²SCAN+rVV10 in our DFT code relaxed, mostly from a learned potential's proposal. Each element's binding energies are tied to one measured line, so the functionals' agreement on their size shows little, and it's their changes between members that test them. The runs have a frozen core, and on our test molecules r²SCAN's 2p shifts of Al, Si, P and S were on average 6 to 7% larger than all-electron PySCF's, by up to 0.6 eV, and some metals' were off by as large a share or more. A small shift whose initial- and final-state parts nearly cancel can be off by a larger one. A member with unlike atoms of an element gives the sort that its note names. Unless the quantity names an element, that atom can be of another element from one member to the next, as the one that binds comes first. Outside metals each face has its own zero, its vacuum level, so a change of binding energy between faces includes that of their potentials, and spectra wouldn't show it as it stands. Members can differ in their site and coverage, and their own records have the known errors."], "members": [{"member": "SiMe3(OMe)", "note": "1s of O in CH3O, bonded to C, and to 3 Mo of the surface; its sort is unchecked against measurements", "r²SCAN": 532.08, "RPBE": 532.11, "PBEsol": 532.31}, {"member": "SiMe3(OEt)", "note": "1s of O in C2H5O, bonded to C, and to 3 Mo of the surface; its sort is unchecked against measurements", "r²SCAN": 531.93, "RPBE": 531.96, "PBEsol": 532.16}], "agreement": {"margin": 0.1, "all methods": {"on_each_member's_sign": {"agree": 2, "disagree": 0}, "on_each_pair's_order": {"agree": 1, "disagree": 0}}, "RPBE against r²SCAN": {"on_each_member's_sign": {"agree": 2, "disagree": 0}, "on_each_pair's_order": {"agree": 1, "disagree": 0}, "mean_difference": 0.03, "mean_absolute_difference_as_percent_of_the_mean_size": 0.0, "mean_absolute_difference_in_changes_between_members_as_percent_of_their_mean_size": 0.0}, "PBEsol against r²SCAN": {"on_each_member's_sign": {"agree": 2, "disagree": 0}, "on_each_pair's_order": {"agree": 1, "disagree": 0}, "mean_difference": 0.23, "mean_absolute_difference_as_percent_of_the_mean_size": 0.0, "mean_absolute_difference_in_changes_between_members_as_percent_of_their_mean_size": 0.0}}}]}